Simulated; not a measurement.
{"formula": "Co2Rh", "space_group": "Cm", "property": "magnetic moments under pressure", "method": {"name": "r²SCAN, from cells of slightly less and more volume with the shape and atoms relaxed, at 0 K", "program": "dft", "known_error": "In our tests of r²SCAN on three strongly magnetic metals, the net moment's fall with pressure was within 12% of the measured one in two of them, but three times too small in YFe₂, and in 29 crystals whose d ln m/d ln V was 1 or more, another meta-GGA found no magnetic order in half, and typically differed by a factor of two in the rest."}, "notes": ["The remaining notes are on the crystal's structure and ground state.", "r²SCAN puts the magnetic metals Cr, Fe and Co too low in energy beside many of their compounds, so one that has been made can seem unstable, most of all where that element is among its competing phases.", "r²SCAN can give a metal moments that are too large, or that the real one lacks, and can choose the wrong order."], "caution": "The crystal's structure or ground state is in some doubt; see the notes after the results.", "structure": {"cell": {"a": 9.365, "b": 2.624, "c": 6.055, "beta": 104.64}, "sites": [["Co", "2a", 0, 0, 0], ["Co", "2a", 0.0579, 0, 0.6084], ["Co", "2a", 0.3402, 0, 0.6707], ["Co", "2a", 0.6684, 0, 0.3469], ["Rh", "2a", 0.3914, 0, 0.2826], ["Rh", "2a", 0.717, 0, 0.9355]], "relaxed_in": "r²SCAN", "starting_structure": "a calculated one from the Alexandria database"}, "values": {"log_moment_slope_with_log_volume": 0.67, "hydrostatic_bulk_modulus_GPa": 225}, "ground_state": {"method": "r²SCAN", "program": "dft", "energy_above_hull_meV_per_atom": 48, "magnetic_order": "ferromagnetic"}, "notes_on_the_results": {"notes": ["With 2% less and more volume (steps of 0.02 in ln V), and the shape and atoms relaxed, in the same magnetic order, the pressure changes by +4.84 and −4.17 GPa, which is a bulk modulus of 225 GPa. Each 1% of volume changes a by 0.30%, b by 0.39% and c by 0.34%, and the angles too.", "The integral of the spin density's size, which is 1.77 μB per atom, changes by −1.33% when squeezed and by +1.36% when stretched, so d ln m/d ln V is 0.67. The net moment changes by −0.055 and +0.058 μB per formula unit.", "The remaining notes are on the crystal's structure and ground state.", "Another structure of this formula, one from Alexandria in space group C2/m, lies 38 meV per atom below the crystal.", "The ground state leaves out spin–orbit coupling, which is strong on Rh, and can change or remove the moments, and with them the order and any gap."]}, "run_times": {"this_property": ["r²SCAN relaxation in a fixed cell, 9 runs (6 atoms, 1,152 k-points, spin-polarised): from 29 s to 2.5 min (both of those: 5 steps) on 16 vCPUs, summing to 11 min."]}}